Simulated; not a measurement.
{"formula": "Mg3(BO3)2", "space_group": "Pnnm", "property": "point defect", "of": {"defect": "Al on Mg's site", "site": ["Mg", "2a", 0, 0, 0]}, "method": {"name": "r²SCAN supercell at one k-point, searched from several starting structures in PBEsol, corrected for its size, and set against HSE06's band edges", "program": "VASP 6.6.1, with our DFT code for the band edges and the permittivity, and pydefect 0.10.1 for the correction"}, "notes": ["Charges from +1 to −1 were calculated, in a supercell of 88 atoms whose images lie 10.0 Å apart. There, at one mean-value k-point, away from Γ, VASP relaxed twelve defect structures with PBEsol, and then, with r²SCAN, the best at each charge that the defect held. A relaxation stops, often at its first step in the second functional, once it is predicted to gain under 4 meV more in the first or 8 meV in the second, and that gain is counted. One that runs out of steps may have up to 50 meV left. The size correction (after Kumagai and Oba) uses a static permittivity of 7.0 to 7.4 by axis. Of two sites it is on the one that is lowest at a charge of +1, by 0.07 eV in PBEsol. Its other charges were started only there, and on another site its levels may differ.", "The remaining notes are on the crystal's structure and ground state.", "The gap in r²SCAN is typically 20 to 30% too narrow, by our tests."], "caution": "Some of these results are doubtful; see the notes after them.", "values": {"host_band_gap_eV": 7.27, "stable_charges": [1], "further_charges_may_be_stable": true, "transition_levels": [], "formation_energy_with_fermi_level_at_valence_band_top_eV": {"+1": -3.35}, "formation_energy_with_fermi_level_in_mid_gap_eV": 0.29, "growth_for_these_energies": {"favours_the_defect": "most", "chemical_potentials_from_elements_at_0_K_eV": {"Al": -1.74, "Mg": -1.65}, "in_equilibrium_with": ["solid B₆O from the Materials Project", "solid MgAl₂O₄ from the Materials Project", "solid MgAlBO₄ from the Materials Project"]}}, "structure": {"cell": {"a": 4.499, "b": 5.39, "c": 8.411}, "sites": [["Mg", "2a", 0, 0, 0], ["Mg", "4f", 0, 0.5, 0.1867], ["B", "4g", 0.4539, 0.2555, 0], ["O", "4g", 0.2508, 0.6793, 0], ["O", "8h", 0.2019, 0.7044, 0.3609]], "relaxed_in": "r²SCAN", "starting_structure": "a measured one from the Crystallography Open Database"}, "ground_state": {"method": "r²SCAN", "program": "our DFT code", "energy_above_hull_meV_per_atom": 0, "magnetic_order": "none"}, "notes_on_the_results": {"notes": ["Aligned by the mean electrostatic potential, HSE06's valence-band top lies 0.90 eV below r²SCAN's, and its conduction-band bottom 0.19 eV above r²SCAN's, whose gap is 6.18 eV with the supercell's settings. Unless it is said below, a deep level stays put while those edges move, so its depth changes by that edge's shift.", "At a charge of +1, it has 6 O at 1.91 to 1.95 Å and 2 B at 2.39 Å, where Mg had 6 O at 2.06 to 2.09 Å and 2 B at 2.46 Å. At a charge of −1, it has 6 O at 1.88 to 2.01 Å and 2 B at 2.26 to 2.45 Å, where Mg had 6 O at 2.06 to 2.09 Å and 2 B at 2.46 Å.", "The following capture's numbers are only for information, and aren't settled, since the energy of one of its two charges isn't. At a charge of −1 the defect can capture a hole from the valence-band top, which frees 5.33 eV. The atoms then move, by 1.3 amu^½ Å in mass-weighted distance, and give 2.02 eV to phonons, so the emission peaks at 3.31 eV. Of that relaxation, 0.41 eV is the correction for the cell's size, mostly for the ions' polarisation beyond it. The motion and its forces are only those within the cell. By the forces that set off that motion, the phonons' mean energy is 113 meV, and so the Huang–Rhys factor is 18. That makes the band 1.12 eV wide at half its height in the cold, and 1.14 eV at 300 K. The two states' parabolas cross 1.4 eV up, which is the classical barrier to capture without light. Any error in HSE06's gap passes into these energies. This capture is at the level (0/−1), 5.33 eV above the valence-band top and 1.94 eV below the conduction-band bottom. That isn't among the levels above, since the state at a charge of 0 misses being stable by 0.28 eV where it comes nearest. In that state, with one unpaired electron and 54% of the atoms' spin on two B, it has 6 O at 1.89 to 1.97 Å and 2 B at 2.31 to 2.41 Å, where Mg had 6 O at 2.06 to 2.09 Å and 2 B at 2.46 Å.", "At a charge of −1, but for the move of the conduction-band bottom to HSE06's, electrons are bound hardly more deeply than in the perfect crystal, if at all, and may lie on the host. So that charge isn't counted. Whether a charge more negative than +1 is stable isn't known, since that turns on an energy that this method can't give.", "These numbers aren't settled, and are only for information. With the Fermi level at the valence-band top, the formation energy came out at 2.54 eV at a charge of 0 and 7.87 eV at −1. Counted from the valence-band top, the runs put the level (+1/−1) at 5.61 eV.", "O₂ is taken as no richer than at 1000 K and 1 bar, and all else is at 0 K. With the Fermi level less than 3.35 eV above the valence-band top its energy is below zero, so it would form until it had pushed the Fermi level back.", "Only the nearest neighbours are listed, so longer bonds may be left out. HSE06 often makes so wide a gap too narrow, by a few tenths of an eV or, in the widest, by over 2 eV, so levels may lie further from one edge or both than is given, and one just inside the true gap may be missed. The edges' error also passes into the formation energies of charged states, and of those with a shallow or localised carrier."], "on_the_method": {"known_error": "Twenty donors' levels were 0.15 eV from measured ones on average, but the seven deeper than 0.1 eV were 0.4 off and the worst 1.4; formation energies were 0.5 eV off for Schottky and Frenkel pairs, nearly all in halides, and a like calculation of neutral oxygen vacancies was 0.8 eV off."}}, "run_times": {"this_property": ["Our DFT code, r²SCAN single point (22 atoms, 48 k-points): 7 s on 4 vCPUs (AMD EPYC).", "Our DFT code, HSE06 single point with band energies (22 atoms, 32 k-points, bands at 1 k-point): 38 s on 16 vCPUs (AMD EPYC).", "Our DFT code, r²SCAN single point with band energies (22 atoms, 108 k-points, bands at 4 k-points): 11 s on 4 vCPUs (AMD EPYC).", "Our DFT code, r²SCAN DFPT Γ-point phonons, permittivity and Born charges with their ground state (22 atoms, 48 k-points, further k-points of its own for the field's response): 25 s on 16 vCPUs (AMD EPYC).", "pydefect, finite-size charge corrections, 12 runs: 2 to 3 s each on 4 vCPUs (AMD EPYC), summing to 31 s.", "Its runs, timed or not, include those on the perfect crystal, and any on an element, but not those behind its hull of competing phases."]}}